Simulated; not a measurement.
{"formula": "Sc6In2O", "space_group": "Fm-3m", "property": "surface energy and work function", "of": {"face": "(1 0 0)", "terminations": ["Sc2In2, with Sc4O at 2.25 Å beneath it as cut", "Sc4O, with Sc2In2 at 2.25 Å beneath it as cut"]}, "method": {"name": "r²SCAN on a slab", "program": "dft", "known_error": "In our r²SCAN tests on four faces of Fe and Ni, work functions were 0.25 to 1.0 eV too low, and Fe's mean surface energy matched measurement; other magnets' are untested."}, "notes": ["The slab was started in the crystal's magnetic order, and no other was tried at the face.", "The surface stress is rough: in our test on one face of a metal, it went from 0.8 to 1.9 N/m with the mesh and the thickness.", "The slab's two sides differ, so its energy and stress are their means, and any pair of numbers is in the order of the terminations.", "The slab is bare and stoichiometric. A learned potential (PET-OMat) chose its cut and starting positions, from which r²SCAN relaxed it, with its middle held. A reconstruction may have been missed, and no other thickness was tried.", "The remaining notes are on the crystal's structure and ground state.", "r²SCAN can give a metal moments that are too large, or that the real one lacks, and can choose the wrong order."], "structure": {"cell": {"a": 8.981}, "sites": [["Sc", "24e", 0.2504, 0, 0], ["In", "8c", 0.25, 0.25, 0.25], ["O", "4a", 0, 0, 0]], "relaxed_in": "r²SCAN", "starting_structure": "a calculated one from the Alexandria database", "slab": {"atoms": 27, "thickness_A": 13.5, "surface_cell": {"a": 6.35, "b": 6.35, "gamma": 90.0}}}, "values": {"mean_surface_energy_J_per_m2": 1.26, "work_function_eV": [3.41, 3.32], "mean_tensile_surface_stress_averaged_over_directions_N_per_m": 1.6, "outer_atoms_move_out_from_slab_middle_A": [{"Sc": {"least": -0.02, "greatest": 0.15}, "In": -0.12}, {"Sc": -0.06, "O": 0.07}]}, "ground_state": {"method": "r²SCAN", "program": "dft", "energy_above_hull_meV_per_atom": 24, "magnetic_order": "ferromagnetic"}, "notes_on_the_results": {"notes": ["The cut breaks 19.8 Sc–In (3.18 Å), 19.8 Sc–Sc (3.17 to 3.18 Å) and 2.5 Sc–O (2.25 Å) bonds per nm², for the two new faces together."]}, "run_times": {"this_property": ["The learned potential PET-OMat, first guess at the structure, which DFT may not use (9 atoms): 9 s on 4 vCPUs (AMD EPYC).", "The learned potential PET-OMat, screening and relaxations of candidate slabs, 3 runs (at most 96 atoms): from 28 s (1 face) to 66 s (7 faces) on 16 vCPUs (AMD EPYC), summing to 2.2 min.", "r²SCAN relaxation in a fixed cell, 5 runs (spin-polarised, cell with vacuum): from 41 s (18 atoms, 36 k-points, 4 steps) to 2.6 min (36 atoms, 30 k-points, 5 steps) on 16 vCPUs (AMD EPYC), summing to 8.3 min.", "r²SCAN single point, 5 runs (spin-polarised, cell with vacuum): from 58 s (18 atoms, 81 k-points) to 4.9 min (36 atoms, 45 k-points) on 16 vCPUs (AMD EPYC), summing to 12 min.", "r²SCAN single point, 2 runs (spin-polarised): 48 s (9 atoms, 1,215 k-points) and 3.4 min (18 atoms, 585 k-points) on 16 vCPUs (AMD EPYC).", "r²SCAN single point, 2 runs (9 atoms, spin-polarised): 2.0 min (1,323 k-points) and 2.3 min (1,053 k-points) on 4 vCPUs.", "Together these used 7.5 vCPU-hours.", "These runs were for 5 cuts of its faces together."]}}